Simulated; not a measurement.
{"formula": "HfNbMo2", "space_group": "Fm-3m", "property": "plasma frequency and Fermi velocity", "method": {"name": "r²SCAN", "program": "The DFT code and BoltzTraP2 26.3.1", "known_error": "In our tests on 28 metals, its plasma frequencies missed the measured ones by 13% in the median and were mostly too high, most of all in the magnets Fe and FeSn, at 1.7 and 2.6 times the measured."}, "notes": ["BoltzTraP2 interpolated the bands from 104 irreducible k-points. The sums over the Fermi surface are at 300 K, without spin–orbit coupling. The plasma frequency is Drude's, unscreened. All electrons are taken to have one mean free path λ, which isn't calculated. Correlations that make electrons heavier are left out."], "values": {"plasma_frequency_eV": 7.95, "rms_fermi_velocity_1e5_m_per_s": 6.12, "resistivity_times_mean_free_path_1e-16_ohm_m2": 5.22}, "structure": {"cell": {"a": 6.521}, "sites": [["Hf", "4a", 0, 0, 0], ["Nb", "4b", 0.5, 0.5, 0.5], ["Mo", "8c", 0.25, 0.25, 0.25]], "relaxed_in": "r²SCAN", "starting_structure": "a calculated one from the Alexandria database"}, "ground_state": {"method": "r²SCAN", "program": "dft", "energy_above_hull_meV_per_atom": 111, "magnetic_order": "none"}, "notes_on_the_results": {"notes": ["On their own k-mesh, these sums have 1.12 states per eV and atom at the Fermi level."]}, "run_times": {"this_property": ["r²SCAN single point with band energies, 3 runs (4 atoms, 9×9×9 k-mesh): from 4 s (bands at 45 k-points) to 11 s (bands at 320 k-points) on 4 vCPUs, summing to 23 s.", "BoltzTraP2, band interpolation and Boltzmann transport, 2 runs (4 atoms, 5 bands): 11 s (45 irreducible k-points) and 14 s (104 irreducible k-points) on 4 vCPUs (AMD EPYC).", "Together these used 3.2 vCPU-minutes."]}}